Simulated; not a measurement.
{"material": "amorphous Hf₆₀Ti₂₇La₁₃ oxide", "family": "amorphous high-κ oxides", "design": {"base": "Hf", "second": "Ti", "second_percent": 27, "third": "La", "third_percent": 13, "fourth": null, "fourth_percent": 0, "nitrogen": 0}, "nominal_atomic_percent": {"Hf": 20.44, "La": 4.43, "O": 65.93, "Ti": 9.2}, "method": "One cell of this glass, which learned potentials quenched from the melt and DFT then relaxed. One cell's values scatter about the glass's. Springs kept the hot anions from pairing. So fast a quench leaves more disorder than a real glass has, and the composition may really crystallise or unmix. VASP then calculated the cells in r²SCAN+rVV10 at one k-point, without spin. A cell counts as relaxed if no force is over 0.15 eV/Å. A learned potential proposes how the ions follow a strain or a field, and directions in which it slides are pinned. That can leave one cell's modulus a fifth too high. The moduli are Voigt's averages, an upper bound. Neighbours are counted within 1.32 times the cation's usual distance to its three nearest anions, and their means are over the cations. The mean bond length averages each kind of bond's median. The formation energy is from the elements' crystals and molecules, whose runs had their own cutoff and k-meshes, with no correction. The electrons' responses are plain r²SCAN's. The spectrum is of independent electrons on a finer mesh, with the empty bands raised by HSE06's shift. Tauc's line is fitted where α is 30,000 to 200,000 per cm, and no gap is given where it ends well below the cells' lowest transitions. The index is at 633 nm, from ε∞ in a finite field, with that spectrum's dispersion.", "check_against_measurements": {"summary": "Against measurements on dense films and bulk glasses of oxides and oxynitrides, this method's mean error, and its root-mean-square error in a change, were: density 1% low and 5% (45 cases); Young's modulus 18% low and 21% (29 cases); index 1% high and 3% (34 cases); dielectric constant κ 3% low and 37% (76 cases); Tauc gap 13% low and 23% (31 cases, and 1 with no value). Over amorphous materials of all sorts, they were 1% high and 2% for 50 bond lengths, and 1% high and 13% for 53 coordination numbers. No formation energy or thermal conductivity was compared.", "properties": {"density": {"bar": "met", "least_change_taken_as_resolved": "12%"}, "Young's modulus": {"bar": "missed, with an error in a change of 21% (23% among films), against a bar of 11% and 64% for predicting no change", "least_change_taken_as_resolved": "26%"}, "refractive index": {"bar": "missed, with an error in a change of 4.1% among films, against a bar of 3.5% and 19% for predicting no change", "least_change_taken_as_resolved": "7%"}, "dielectric constant κ": {"bar": "missed, with an error in a change of 37% (45% among films), against a bar of 15% and 90% for predicting no change", "least_change_taken_as_resolved": "57%"}, "Tauc gap": {"bar": "missed, with an error in a change of 23%, against a bar of 9% and 39% for predicting no change", "least_change_taken_as_resolved": "26%"}, "mean bond length": {"bar": "missed, with an error in a change of 2.7% among films, against a bar of 2% and 22% for predicting no change", "least_change_taken_as_resolved": "4%"}, "mean coordination number": {"bar": "missed, with an error in a change of 13% (15% among films), against a bar of 10% and 69% for predicting no change", "least_change_taken_as_resolved": "17%"}}}, "atoms_in_the_cell": {"Hf": 20, "La": 4, "O": 64, "Ti": 9}, "density_g_per_cm3": 7.57, "youngs_modulus_gpa": 136.305, "mean_coordination": 6.182, "mean_bond_length_angstrom": 2.115, "formation_energy_ev_per_atom": -3.63, "static_dielectric_constant": 22.297, "refractive_index": 2.15, "tauc_gap_ev": 4.366, "bulk_modulus_gpa": 109.472, "shear_modulus_gpa": 52.73, "electronic_dielectric_constant": 4.455, "hse06_gap_between_levels_at_gamma_ev": 4.446, "failures": [], "structure_from_the_learned_potential": {"cubic_cell_side_angstrom": 10.724, "positions_angstrom": {"Hf": [[2.977, 7.231, 7.294], [9.363, 0.434, 2.934], [6.882, 8.082, 7.566], [1.432, 10.546, 8.434], [5.188, 3.752, 1.253], [6.984, 9.855, 4.685], [8.795, 2.577, 10.704], [5.841, 2.159, 4.867], [8.856, 9.865, 10.2], [6.089, 5.274, 5.606], [2.847, 5.814, 10.021], [10.455, 7.697, 8.595], [3.885, 10.365, 5.768], [0.445, 6.462, 2.295], [6.258, 6.763, 2.688], [1.329, 9.932, 1.404], [2.904, 4.811, 4.188], [1.577, 3.498, 1.411], [3.681, 7.953, 3.463], [8.126, 6.207, 0.242]], "La": [[0.382, 9.222, 5.294], [4.907, 8.969, 0.309], [8.983, 3.959, 3.496], [3.093, 2.951, 7.226]], "O": [[10.303, 1.959, 4.024], [0.631, 10.431, 3.298], [9.061, 9.935, 4.474], [7.694, 6.03, 6.774], [7.17, 3.675, 5.034], [9.231, 1.023, 9.574], [9.378, 5.612, 1.716], [3.245, 8.426, 5.48], [9.926, 10.311, 1.189], [4.741, 6.072, 4.209], [5.817, 9.275, 8.925], [8.6, 8.829, 8.354], [3.053, 9.461, 2.413], [2.51, 10.392, 10.473], [8.529, 2.087, 1.916], [10.195, 7.4, 6.573], [4.763, 1.49, 9.17], [7.496, 6.043, 4.168], [5.809, 9.624, 6.477], [0.186, 9.488, 9.594], [3.543, 4.188, 2.422], [0.898, 3.669, 7.316], [0.986, 8.052, 1.292], [10.076, 7.284, 3.877], [2.211, 2.974, 4.807], [2.153, 6.659, 3.487], [5.754, 8.491, 3.682], [2.08, 1.651, 8.948], [6.193, 4.279, 7.725], [3.45, 10.279, 7.745], [4.803, 5.16, 10.424], [3.541, 5.091, 8.231], [1.505, 5.461, 0.69], [1.448, 8.665, 7.504], [10.44, 0.302, 7.152], [0.877, 4.472, 3.06], [1.4, 6.374, 8.554], [3.626, 7.5, 9.376], [4.841, 1.411, 6.552], [9.403, 7.578, 10.378], [7.132, 10.448, 0.319], [6.678, 5.032, 1.664], [1.847, 1.62, 2.187], [7.261, 0.664, 8.072], [9.763, 5.618, 8.313], [4.577, 3.837, 5.364], [4.687, 0.632, 0.983], [5.768, 2.475, 2.81], [3.25, 3.123, 0.164], [2.142, 5.806, 6.06], [7.084, 7.678, 1.145], [9.876, 5.046, 5.503], [7.322, 0.059, 2.875], [6.566, 2.505, 0.316], [8.805, 2.985, 7.488], [2.072, 0.412, 5.377], [5.156, 0.28, 4.325], [4.459, 7.13, 1.752], [5.131, 6.771, 7.1], [10.63, 3.089, 0.473], [6.856, 6.626, 9.196], [7.73, 8.21, 5.706], [7.582, 1.077, 5.576], [8.149, 4.362, 9.9]], "Ti": [[6.413, 1.035, 1.492], [0.429, 5.236, 6.906], [3.429, 1.357, 10.326], [5.531, 0.197, 8.075], [8.986, 6.766, 5.282], [5.4, 5.556, 8.682], [1.379, 1.544, 3.995], [8.745, 1.193, 7.157], [8.245, 4.628, 8.014]]}}, "structure_relaxed_by_dft": {"cubic_cell_side_angstrom": 10.697, "positions_angstrom": {"Hf": [[2.98, 7.21, 7.282], [9.343, 0.422, 2.932], [6.858, 8.058, 7.546], [1.437, 10.511, 8.431], [5.171, 3.733, 1.252], [6.966, 9.834, 4.676], [8.772, 2.548, 10.644], [5.834, 2.167, 4.87], [8.831, 9.804, 10.177], [6.071, 5.277, 5.589], [2.839, 5.824, 10.009], [10.436, 7.677, 8.565], [3.884, 10.338, 5.75], [0.441, 6.436, 2.285], [6.233, 6.748, 2.666], [1.318, 9.899, 1.382], [2.89, 4.805, 4.189], [1.575, 3.492, 1.407], [3.663, 7.936, 3.452], [8.099, 6.186, 0.233]], "La": [[0.401, 9.2, 5.284], [4.875, 8.972, 0.328], [8.95, 3.939, 3.474], [3.087, 2.943, 7.212]], "O": [[10.28, 1.951, 4.011], [0.631, 10.403, 3.274], [9.045, 9.914, 4.49], [7.676, 6.021, 6.756], [7.162, 3.678, 5.041], [9.209, 0.993, 9.51], [9.352, 5.585, 1.701], [3.232, 8.396, 5.471], [9.901, 10.28, 1.179], [4.721, 6.064, 4.19], [5.806, 9.253, 8.913], [8.578, 8.803, 8.319], [3.045, 9.452, 2.403], [2.517, 10.359, 10.438], [8.495, 2.053, 1.891], [10.16, 7.391, 6.549], [4.727, 1.516, 9.13], [7.473, 6.033, 4.145], [5.789, 9.598, 6.468], [0.191, 9.459, 9.59], [3.533, 4.173, 2.424], [0.874, 3.638, 7.298], [1.004, 8.018, 1.268], [10.045, 7.275, 3.855], [2.208, 2.963, 4.807], [2.137, 6.648, 3.482], [5.729, 8.474, 3.664], [2.051, 1.654, 8.943], [6.191, 4.256, 7.71], [3.447, 10.252, 7.732], [4.793, 5.146, 10.403], [3.535, 5.094, 8.214], [1.49, 5.44, 0.692], [1.444, 8.633, 7.498], [10.428, 0.275, 7.133], [0.87, 4.463, 3.062], [1.4, 6.345, 8.532], [3.616, 7.508, 9.357], [4.824, 1.41, 6.534], [9.373, 7.569, 10.351], [7.115, 10.437, 0.323], [6.661, 5.024, 1.64], [1.867, 1.617, 2.186], [7.231, 0.66, 8.056], [9.742, 5.612, 8.29], [4.565, 3.838, 5.362], [4.675, 0.678, 0.987], [5.776, 2.491, 2.817], [3.235, 3.143, 0.153], [2.14, 5.778, 6.042], [7.072, 7.672, 1.136], [9.837, 5.035, 5.498], [7.309, 0.044, 2.871], [6.558, 2.514, 0.305], [8.793, 2.96, 7.474], [2.069, 0.406, 5.37], [5.138, 0.291, 4.312], [4.431, 7.109, 1.729], [5.119, 6.747, 7.073], [10.596, 3.055, 0.481], [6.846, 6.607, 9.171], [7.688, 8.178, 5.679], [7.56, 1.073, 5.569], [8.14, 4.341, 9.861]], "Ti": [[6.42, 1.046, 1.496], [0.429, 5.212, 6.882], [3.41, 1.37, 10.306], [5.506, 0.199, 8.068], [8.955, 6.76, 5.254], [5.392, 5.524, 8.672], [1.383, 1.54, 3.985], [8.738, 1.165, 7.163], [8.233, 4.606, 7.979]]}}, "run_times": ["melt and quench on the learned potential PET-MAD-S 1.6 (with VASP's single points, to correct its pressure), 6 runs (97 to 102 atoms): 7,197 to 10,166 s each on 4 vCPUs (AMD EPYC).", "r²SCAN+rVV10 relaxation in VASP, 6 runs (97 to 102 atoms): 293 to 1,806 s each on 16 vCPUs (AMD EPYC, Intel Xeon).", "r²SCAN response to a field in VASP, 4 runs (97 to 102 atoms): 2,634 to 3,010 s each on 16 vCPUs (AMD EPYC).", "r²SCAN response to a field in VASP (again, by damped steps, as the Born charges had missed their sum rule) (97 atoms): 4,346 s on 16 vCPUs (AMD EPYC).", "r²SCAN+rVV10 force constants in VASP, 4 runs (97 to 102 atoms): 1,022 to 2,022 s each on 16 vCPUs (AMD EPYC, Intel Xeon).", "r²SCAN+rVV10 elastic constants in VASP, 6 runs (97 to 102 atoms): 1,133 to 2,072 s each on 16 vCPUs (AMD EPYC, Intel Xeon).", "HSE06 levels in VASP, 4 runs (97 to 102 atoms): 352 to 574 s each on 16 vCPUs (AMD EPYC).", "r²SCAN optical spectrum in VASP, 4 runs (97 to 102 atoms): 882 to 1,296 s each on 16 vCPUs (AMD EPYC, Intel Xeon)."]}